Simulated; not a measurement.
{"property": "core-level binding energies and their shifts (XPS)", "surface": "Ir(111), with a quarter layer of O in fcc hollows (2×2)", "species": "TiBr4 (titanium tetrabromide), adsorbed whole. Its Ti is bonded to 1 Ir and 1 O of the surface; 3 of its Br are each bonded to 1 Ir of the surface. Within the slab 2 Ir–O bonds opened.", "structure_from": "r²SCAN+rVV10 in our DFT code relaxed it, after a search with a learned potential. It's the lowest structure found in which the adsorbate stays whole, but the search also met a lower product of a reaction. In that functional it lies at -3.10 eV from the clean slab and the free adsorbate.", "series": ["Core levels after adsorption of compounds of Ti on Ir(111), with a quarter layer of O in fcc hollows (2×2), changing the ligands"], "slab": "The slab was cut from the bulk crystal, with 4 atomic layers. The lowest 2 are held at the bulk's places. Here its cell has 64 Ir, 4 O, Ti and 4 Br in all, on 1.02 nm², which makes 0.98 of the added species per nm².", "definition": "A binding energy is the energy that takes one electron out of that atom's core shell, with the other electrons relaxed and the nuclei held, as in the main line of an X-ray photoelectron spectrum (XPS). It counts from the Fermi level. For a shift from a gas, the clean face's work function is added. A shift is this line less the other, so that a positive one is a higher binding energy. Its initial-state part is the change in the depth of the shell's Kohn–Sham level without a hole, and its final-state part is the rest, which is negative where the hole is better screened. Satellites, multiplets and vibrations are left out.", "method": "Plane-wave PAW DFT in VASP 6.6.1, in r²SCAN, RPBE and PBEsol, all on that one structure, with a cutoff of 450 eV, real-space projectors, Gaussian smearing of 0.15 eV, a shifted 3×3 mesh, and the Coulomb kernel cut off across the vacuum. The PAW files are Ir, O, Ti_sv and Br_GW. Each energy is the difference of two self-consistent total energies, with and without the hole (ΔSCF). The hole is spherical and has no spin, and the rest of the core is frozen. The runs have no spin. The electron goes to the Fermi level. Our own classical correction, for a charge and its mirror image with the calculated dipole, takes out the repulsion of the hole's periodic images. Charges are Bader's, from critic2, and count the hole's own. They're only a rough guide to a shift, since a hole makes its atom's basin swell, and the border between two atoms of one element moves easily. So a species' gain of Bader electrons overstates what the hole draws from the slab, most of all where its atom is bonded to the surface. A bond here is a distance within about 0.4 Å of the sum of two covalent radii.", "scale": "The calculation gives only differences, so each functional is made to match one measured line of each element, which no shift depends on: Ti 2p3/2 at 453.8 eV from the Fermi level in titanium (as given by the X-Ray Data Booklet); Br 3d5/2 at 77.36 eV in HBr gas (as given by Beach, 1985); Ir 4f7/2 at 60.8 eV from the Fermi level in iridium (as given by the X-Ray Data Booklet); O 1s at 539.9 eV in H2O gas (as given by Ozaki et al., 2016).", "known_errors": "Our lab check was on faces of metals, clean and with atoms or small molecules. r²SCAN missed 19 measured shifts of the substrate's own top atoms by 0.07 eV on average, or 20% of their mean size (RPBE by 0.06 eV and PBEsol by 0.06 eV), and by 0.1 at most, and had the right sign in 15 of the 15 of 0.2 eV or more. It missed 34 binding energies by 0.20 eV on average, or 0.05% (RPBE by 0.26 eV and PBEsol by 0.27 eV), and by 0.7 at most. In a change of those from one species or surface to another it missed by 0.29 eV, or 23% of the changes' mean size. That met our own marks. It had no case like this one, with such a species on this sort of substrate, so these values' errors may be larger. A transition metal's own line in a compound is less sure: r²SCAN missed 6 measured shifts of Ti, Cr, Fe and Co between gases by 0.45 eV on average, or 18% (HSE06 by 0.30 eV). The scale of Ti is set in a metallic crystal, and carries over to other materials less well. On such scales r²SCAN's binding energies of gases were off from measurements by -0.1 to +0.1 eV for Sn, -1.2 to -0.3 eV for Ti, -1.1 to -0.3 eV for Cr, +0.3 to +0.4 eV for Fe and +0.2 to +0.9 eV for Co (at most 0.3%), and no other element was tested. A distance between such a line and another element's has that error too, and shifts between like compounds should be surer. On the molecules by which we chose the PAW files, r²SCAN's shifts differed on average from those of all-electron PySCF, whose whole core relaxes, by 0.09 eV for Ti (3%; 3 molecules; 0.10 eV in the final-state part alone), 0.08 eV for Br (3%; 4 molecules; 0.01 eV in the final-state part alone) and 0.03 eV for O (2%; 8 molecules; 0.05 eV in the final-state part alone). No all-electron calculation has tested the frozen core of Ir. In tests on Al, Cu or Ru, a line moved by 0.02 eV on average and 0.07 at most with the holes twice as far apart, at the same coverage (6 holes, in PBEsol); by 0.01 eV on average and 0.02 at most with a finer k-mesh (6 holes, in PBEsol); by 0.04 eV on average and 0.14 at most with a cutoff of 600 eV and exact projectors (6 holes, in r²SCAN). At the top of a tall species the holes' distance moved one by 0.11 eV. No thicker slab of a metal was tested. No shift of a surface species from a free molecule was checked against measurements, and such a one also has the error of the face's vacuum level. The lines are for this coverage, and include the field of the species in the other cells. In three PBEsol tests outside metals, a quarter of the coverage moved a line by 0.14 to 0.37 eV, or 14 to 27% of the species' change to the vacuum level. A line also depends on its structure: bonds 0.02 Å shorter moved one molecule's Hf 4f by 0.22 eV.", "substrate": {"about": "Its own lines are of a hole in a supercell of 64 atoms of the bulk crystal, at the slab's calculated lattice. The scales' crystals have lattices of their own, so even a pure metal's line can differ a little from the one that sets its scale.", "binding_energy_eV": {"Ir 4f7/2": {"r²SCAN": 60.81, "RPBE": 60.81, "PBEsol": 60.81}}, "clean_face's_work_function_eV": {"r²SCAN": 5.71, "RPBE": 5.47, "PBEsol": 5.73}, "work_function_with_the_species_in_r²SCAN_eV": 5.74}, "lines": [{"line": "Ti 2p3/2", "atom": "Ti1", "which_is": "Ti in TiBr4, bonded to 4 Br, and to O and Ir of the surface", "atoms_like_it_with_itself": 1, "bond_lengths_ang": {"Br": [2.35, 2.57, 2.59, 2.6], "surface O": [1.71], "surface Ir": [3.24]}, "height_over_the_clean_face's_outermost_heavy_atom_ang": 1.6, "doubt": "So cases with and without spin compare poorly.", "binding_energy_eV": {"RPBE": 455.27, "PBEsol": 455.23}, "shifts": [{"from": "free TiBr4's Ti bonded to 4 Br", "eV": {"RPBE": -3.0, "PBEsol": -2.8}, "initial-state_part_in_r²SCAN_eV": -0.33, "final-state_part_in_r²SCAN_eV": -2.68}], "in_r²SCAN": {"bader_charge_without_and_with_the_hole_e": [1.92, 1.58], "species'_gain_of_bader_electrons_with_the_hole": 1.13, "correction_for_the_hole's_images_already_included_eV": 0.0}}, {"line": "Br 3d5/2", "atom": "Br2", "which_is": "Br in TiBr4, bonded to Ti, and to Ir of the surface", "atoms_like_it_with_itself": 3, "bond_lengths_ang": {"Ti": [2.6], "surface Ir": [2.55]}, "height_over_the_clean_face's_outermost_heavy_atom_ang": 1.3, "binding_energy_eV": {"r²SCAN": 68.49, "RPBE": 68.61, "PBEsol": 68.6}, "shifts": [{"from": "free TiBr4's Br bonded to Ti", "eV": {"r²SCAN": -1.84, "RPBE": -1.87, "PBEsol": -1.71}, "initial-state_part_in_r²SCAN_eV": 0.52, "final-state_part_in_r²SCAN_eV": -2.36}], "in_r²SCAN": {"bader_charge_without_and_with_the_hole_e": [-0.38, 0.06], "species'_gain_of_bader_electrons_with_the_hole": 0.64, "range_of_the_like_atoms'_initial-state_shifts_from_this_one_eV": [-0.07, 0.27], "correction_for_the_hole's_images_already_included_eV": -0.01}}, {"line": "Br 3d5/2", "atom": "Br3", "which_is": "Br in TiBr4, bonded to Ti", "atoms_like_it_with_itself": 1, "bond_lengths_ang": {"Ti": [2.35]}, "height_over_the_clean_face's_outermost_heavy_atom_ang": 3.9, "binding_energy_eV": {"r²SCAN": 68.37, "RPBE": 68.48, "PBEsol": 68.45}, "shifts": [{"from": "free TiBr4's Br bonded to Ti", "eV": {"r²SCAN": -1.96, "RPBE": -2.0, "PBEsol": -1.86}, "initial-state_part_in_r²SCAN_eV": -0.2, "final-state_part_in_r²SCAN_eV": -1.76}], "in_r²SCAN": {"bader_charge_without_and_with_the_hole_e": [-0.48, 0.07], "species'_gain_of_bader_electrons_with_the_hole": 0.76, "correction_for_the_hole's_images_already_included_eV": -0.17}}, {"line": "Ir 4f7/2", "atom": "Ir4", "which_is": "surface Ir bonded to 9 Ir, and to Br and Ti of the species", "atoms_like_it_with_itself": 1, "bond_lengths_ang": {"Ir": "2.68 to 2.82", "species Br": [2.59], "species Ti": [3.24]}, "height_over_the_clean_face's_outermost_heavy_atom_ang": -1.2, "binding_energy_eV": {"r²SCAN": 60.53, "RPBE": 60.53, "PBEsol": 60.54}, "shifts": [{"from": "the substrate's own line", "eV": {"r²SCAN": -0.28, "RPBE": -0.28, "PBEsol": -0.27}, "initial-state_part_in_r²SCAN_eV": -0.3, "final-state_part_in_r²SCAN_eV": 0.02}], "in_r²SCAN": {"bader_charge_without_and_with_the_hole_e": [-0.03, -0.18], "correction_for_the_hole's_images_already_included_eV": 0.0}}, {"line": "O 1s", "atom": "O5", "which_is": "surface O bonded to Ir, and to Ti of the species", "atoms_like_it_with_itself": 1, "bond_lengths_ang": {"Ir": [2.02], "species Ti": [1.71]}, "height_over_the_clean_face's_outermost_heavy_atom_ang": 0.8, "binding_energy_eV": {"r²SCAN": 529.72, "RPBE": 529.78, "PBEsol": 529.96}, "in_r²SCAN": {"bader_charge_without_and_with_the_hole_e": [-0.9, -0.64], "correction_for_the_hole's_images_already_included_eV": -0.01}}, {"line": "Ir 4f7/2", "atom": "Ir6", "which_is": "surface Ir bonded to 9 Ir, and to Br of the species", "atoms_like_it_with_itself": 2, "bond_lengths_ang": {"Ir": "2.67 to 2.76", "species Br": [2.53]}, "height_over_the_clean_face's_outermost_heavy_atom_ang": -1.2, "binding_energy_eV": {"r²SCAN": 60.43, "RPBE": 60.44, "PBEsol": 60.46}, "shifts": [{"from": "the substrate's own line", "eV": {"r²SCAN": -0.38, "RPBE": -0.36, "PBEsol": -0.35}, "initial-state_part_in_r²SCAN_eV": -0.42, "final-state_part_in_r²SCAN_eV": 0.04}], "in_r²SCAN": {"bader_charge_without_and_with_the_hole_e": [0.03, -0.13], "range_of_the_like_atoms'_initial-state_shifts_from_this_one_eV": [0.0, 0.23], "correction_for_the_hole's_images_already_included_eV": 0.0}}], "agreement_of_the_functionals": {"shifts_whose_sign_they_agree_on": 5, "shifts_whose_sign_they_disagree_on": 0, "their_mean_span": "0.11 eV, or 7% of the shifts' mean size"}, "clean_face's_top_atoms'_binding_energies_in_r²SCAN_eV": ["O bonded to 3 Ir, 0.0 Å deep: 530.22", "Ir bonded to O and 9 Ir, 1.2 Å deep: 60.71", "Ir bonded to 9 Ir, 1.3 Å deep: 60.08", "Ir bonded to 12 Ir, 3.4 Å deep: 60.88"], "structure": {"about": "In Å, with z along the outward normal. The atoms with lines are numbered, and the rest of the species and the slab's nearest atoms follow.", "cell_ang": [[10.844, 0.0, 0.0], [-5.422, 9.391, 0.0], [0.0, 0.0, 22.0]], "atoms": ["Ti1 0.00 0.00 0.00", "Br2 0.12 -2.58 -0.26", "Br3 -0.34 -0.01 2.32", "Ir4 1.67 0.05 -2.77", "O5 -1.50 0.04 -0.82", "Ir6 0.27 2.40 -2.77", "Br 2.57 -0.13 -0.35", "Br 0.28 2.55 -0.24", "Ir -1.15 0.05 -2.80", "Ir 0.26 -2.34 -2.79", "Ir 0.28 0.83 -4.93", "Ir 4.35 0.09 -2.82", "Ir 2.97 -2.31 -2.86", "Ir 2.98 0.84 -5.00", "Ir 3.02 2.39 -2.82", "Ir 1.61 -1.51 -4.98", "Ir 1.57 4.79 -2.78", "Ir 1.61 3.17 -5.01", "Ir -1.07 3.17 -5.01", "Ir -1.05 4.79 -2.78", "Ir -2.49 2.38 -2.81", "Ir -3.80 0.08 -2.82", "Ir 2.97 7.08 -2.86", "O -2.46 -5.41 -1.54", "O 2.99 -5.42 -1.54", "O -5.13 -0.76 -1.55", "Ir -1.06 -4.66 -2.81", "Ir 1.59 -4.65 -2.81"]}, "run_times": ["the ground state of a slab in VASP, in PBEsol and then RPBE and then r²SCAN (73 atoms): 3,503 s on 16 vCPUs (Intel Xeon).", "a core hole of a slab in VASP, in PBEsol and then RPBE and then r²SCAN, 6 runs (73 atoms): 1,968 to 4,530 s each on 16 vCPUs (AMD EPYC, Intel Xeon)."]}